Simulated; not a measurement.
{"formula": "Ti4TaN4", "space_group": "I4/m", "property": "phonon spectrum", "method": {"name": "harmonic phonons by finite displacements in r²SCAN", "program": "The DFT code for the forces and phonopy 4.13 for the interpolation, with our own scripts for the force constants and sums", "known_error": "In our tests on crystals that r²SCAN makes metals without moments, the entropy at 298 K was typically 2% from the measured one and at worst 13% too low (13 crystals), the highest optical frequency at Γ, without any longitudinal shift, typically 4% and at worst 14% (14), and the zone's boundary wasn't tested."}, "notes": ["The force constants are from frozen waves at 8 distinct wavevectors, on a superlattice that is at least 13 Å across.", "The electrons are smeared by 0.15 eV, which weakens any anomaly that comes from the Fermi surface.", "The sums over the modes are given whether or not the crystal survives to each temperature, and leave out anharmonicity, thermal expansion and the electrons' part.", "The k-points can move a metal's low modes far: in our tests a denser mesh raised one by half in one metal, and made a large imaginary one real in another.", "An instability that the Fermi surface causes between the calculated wavevectors could be missed, as could a weak one to a uniform strain.", "The Debye temperature is that of a Debye spectrum with the same mean frequency, and can lie far from the usual one, which rests on the sound waves.", "The dispersion's lines are in the reciprocal axes of the conventional cell, and run from Γ up to the wave that doubles the primitive cell. A point with * is interpolated, which is least sure for the lowest branches, and can make a real mode imaginary.", "Wavevectors q are in the reciprocal axes of the conventional cell. After ≡ comes the shortest equivalent one.", "The values leave out spin–orbit coupling."], "structure": {"cell": {"a": 6.682, "c": 4.283}, "sites": [["Ti", "8h", 0.194, 0.3994, 0], ["Ta", "2a", 0, 0, 0], ["N", "8h", 0.1011, 0.6972, 0]], "relaxed_in": "r²SCAN", "starting_structure": "a calculated one from the Alexandria database"}, "values": {"has_imaginary_modes": false, "highest_frequency_cm-1": 628, "optical_frequencies_at_gamma_cm-1": [165, 183, 183, 224, 236, 268, 268, 278, 278, 296, 310, 325, 522, 522, 528, 528, 542, 542, 570, 572, 592, 592, 606, 624], "frequencies_at_zone_boundary_cm-1": {"q = (1/2, 1/2, 0)": [103, 134, 157, 158, 166, 214, 224, 237, 245, 261, 277, 290, 300, 301, 313, 514, 519, 520, 529, 550, 551, 564, 569, 583, 592, 605, 616], "q = (1/2, 0, 1/2)": [115, 130, 142, 204, 210, 214, 226, 232, 245, 251, 258, 293, 314, 321, 357, 537, 540, 543, 548, 554, 564, 565, 570, 578, 604, 604, 621], "q = (0, 0, 1) ≡ (1, 0, 0)": [123, 151, 151, 215, 216, 232, 232, 236, 238, 238, 255, 283, 283, 287, 341, 506, 506, 515, 521, 553, 563, 563, 565, 585, 590, 590, 622]}, "dispersion_cm-1": {"(ζ, 0, 0)": {"ζ = 0": [0, 0, 0, 165, 183, 183, 224, 236, 268, 268, 278, 278, 296, 310, 325, 521, 522, 528, 528, 542, 542, 570, 572, 592, 592, 606, 624], "ζ = 1/2*": [95, 111, 148, 170, 188, 209, 219, 244, 249, 260, 273, 278, 297, 302, 329, 510, 519, 523, 526, 548, 556, 565, 567, 582, 595, 607, 615], "ζ = 1": [123, 151, 151, 215, 216, 232, 232, 236, 238, 238, 255, 283, 283, 287, 341, 506, 506, 515, 521, 553, 563, 563, 565, 585, 590, 590, 622]}, "(ζ, ζ, 0)": {"ζ = 0": [0, 0, 0, 165, 183, 183, 224, 236, 268, 268, 278, 278, 296, 310, 325, 521, 522, 528, 528, 542, 542, 570, 572, 592, 592, 606, 624], "ζ = 1/4*": [71, 84, 128, 162, 174, 189, 232, 241, 258, 259, 275, 278, 300, 312, 320, 518, 521, 524, 528, 544, 554, 566, 570, 579, 591, 610, 622], "ζ = 1/2": [103, 134, 157, 158, 166, 214, 224, 237, 245, 261, 277, 290, 300, 301, 313, 514, 519, 520, 529, 550, 551, 564, 569, 583, 592, 605, 616]}, "(0, 0, ζ)": {"ζ = 0": [0, 0, 0, 165, 183, 183, 224, 236, 268, 268, 278, 278, 296, 310, 325, 521, 522, 528, 528, 542, 542, 570, 572, 592, 592, 606, 624], "ζ = 1/2*": [122, 124, 124, 211, 211, 216, 225, 225, 235, 248, 266, 292, 318, 318, 356, 532, 541, 541, 543, 559, 559, 561, 566, 590, 590, 615, 628], "ζ = 1": [123, 151, 151, 215, 216, 232, 232, 236, 238, 238, 255, 283, 283, 287, 341, 506, 506, 515, 521, 553, 563, 563, 565, 585, 590, 590, 622]}}, "density_of_states": {"bin_width_cm-1": 40, "percent_of_modes": [0, 1, 4, 6, 5, 13, 12, 9, 5, 0, 0, 0, 2, 19, 16, 7]}, "mean_frequency_cm-1": 378, "mean_frequency_by_element_cm-1": {"Ti": 268, "Ta": 146, "N": 547}, "debye_temperature_of_the_mean_frequency_K": 726, "widest_gap_cm-1": 149, "branch_groups": [{"branches": 15, "range_cm-1": [0, 357], "kinetic_energy_percent": {"Ti": 76, "Ta": 20}}, {"branches": 12, "range_cm-1": [506, 628], "kinetic_energy_percent": {"N": 95}}], "zero_point_energy_meV_per_atom": 70.4, "vibrational_free_energy_meV_per_atom": {"50 K": 70, "100 K": 69, "200 K": 63, "298 K": 49, "600 K": -29, "1000 K": -187}, "vibrational_entropy_J_per_K_mol_atoms": {"50 K": 0.5, "100 K": 3.2, "200 K": 10.2, "298 K": 16.8, "600 K": 31.6, "1000 K": 43.7}, "isochoric_heat_capacity_J_per_K_mol_atoms": {"50 K": 1.7, "100 K": 6.5, "200 K": 14.3, "298 K": 18.6, "600 K": 23.0, "1000 K": 24.2}, "isochoric_specific_heat_at_298_K_J_per_g_K": 0.391, "mean_on_site_force_constant_N_per_m": {"Ti": 222, "Ta": 277, "N": 253}, "rms_displacement_along_one_axis_at_298_K_Å": {"Ti": 0.056, "Ta": 0.051, "N": 0.058}, "rms_displacement_along_one_axis_at_0_K_Å": {"Ti": 0.038, "Ta": 0.027, "N": 0.049}, "rms_displacement_by_axis_at_298_K_Å": {"Ti": {"c": 0.055, "perpendicular to c": 0.056}, "Ta": {"c": 0.057, "perpendicular to c": 0.048}, "N": {"c": 0.059, "perpendicular to c": 0.057}}}, "ground_state": {"method": "r²SCAN", "program": "dft", "energy_above_hull_meV_per_atom": 40, "magnetic_order": "none"}, "notes_on_the_results": {"notes": ["The zone's boundary is listed only where a wave doubles the cell. The softest mode there has 94% of its kinetic energy on Ta, and moves the atoms mostly along c. Ta moves furthest."]}, "run_times": {"this_property": ["r²SCAN single point, 74 runs: from 23 s (9 atoms, 1,536 k-points) to 11 min (54 atoms, 256 k-points) on 16 vCPUs, summing to 4.2 h.", "phonopy, phonon spectrum and thermal properties from given force constants (9 atoms): 2 s on 4 vCPUs (AMD EPYC).", "phonopy, phonon density of states from given force constants (9 atoms): 2 s on 4 vCPUs (AMD EPYC).", "phonopy, phonon dispersion from given force constants (9 atoms): 2 s on 4 vCPUs (AMD EPYC).", "Together these used 67 vCPU-hours."]}}